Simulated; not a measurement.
{"material": "amorphous Si₄O₅N₂", "defect": "Pt in place of Si", "method": "These results are calculated by density functional theory, in the hybrid HSE06 unless a key names another functional. The film is modelled by 6 periodic cells, with no surface, which were chosen from 32 for a low energy, a wide gap and few dangling bonds. First learned NEP potentials quenched them from the melt at about 4 K/ps and a chosen density, with springs against gas molecules, and the learned PET-MAD-S 1.6 annealed those. r²SCAN then aged each by keeping whichever of over 100 local disturbances lowered it, and r²SCAN+rVV10 relaxed it to zero stress. Plain r²SCAN then relaxed its atoms once more. Each site is a random Si atom of a cell. The film only relaxes about the defect, and isn't melted or annealed with it, so an impurity that was there during growth may be bonded otherwise. Our plane-wave PAW DFT code relaxed each charge at fixed volume and spin, first in r²SCAN (500 eV) from distorted starts and from the neighbouring charges' structures, and then in HSE06 (450 eV) from the best of those, at the k-point (¼, ¼, ¼), with Γ too for the band edges. Spin–orbit coupling and zero-point motion are left out. Charged cells have Kumagai and Oba's correction, and vertical levels that of Gake et al., both in our own code, with the film's dielectric constants from perturbation theory in r²SCAN, at Γ in one to three of its cells.", "known_error": "In our tests, mostly on vacancies, H and main-group guests in oxides and nitrides, a site's thermodynamic level in HSE06 moved by 0.05 eV in VASP at the same structures (root mean square), by 0.2 in a cell four times as large, and by 0.2 with 60% more starts, which moved a mean of six sites by 0.1. Most hardly moved, and a few by 1 eV or more. Those starts moved HSE06's vertical levels by 0.4 eV, and formation energies in both HSE06 and r²SCAN by 0.2, apart from two sites in Si₃N₄. Where we compared them, HSE06's gaps of such cells lay from about 1.5 eV under measured ones (SiO₂ and AlN) to about 1 over (Nb₂O₅), so whether a level near an edge is in a real film's gap isn't settled.", "check_against_measurements": "We found no measured level of an identified defect in an amorphous nitride. In HSE06, eleven vertical levels in amorphous oxides were 0.9 eV from measured absorption, photoemission and detrapping energies (root mean square), which misses our bar of 0.6, though an absorption also has the attraction that these leave out. The error in a change was 1.2 eV, against 2.1 for predicting none. HSE06's thermodynamic levels in two silicate glasses failed against redox potentials in melts: under 80% of pairs were in order, and changes were worse than predicting none. A melt compensates each charge and these cells don't, and the errors follow the defect's charge, by about 1 eV for each unit.", "warnings": ["Some of these results are doubtful; see the notes after them."], "definitions": "A level is the Fermi level at which two relaxed charges are equal in energy, whatever barrier lies between them. A vertical level keeps the atoms of its first charge, and has no attraction between electron and hole. Each method's edges are its own highest filled and lowest empty levels of the same cell with nothing added. They can be tail states, and they and the film's own traps can lie on the miscoordinated atoms that a fast quench leaves. U is the level at which a charge gains an electron less that at which it loses one. It is given only at sites where every carrier is on or beside the defect, and the spin on the Pt changes in both steps with no bond between anions made or broken, so its mean needn't be the difference of the mean levels. A carrier counts as spread if under about half of it lies in a sphere of 15 atoms' volume. So small a cell can't hold a shallow, hydrogen-like state. A state with no unpaired electron is spin-restricted. Each method has its own state of each charge, which is the lowest that it found, except that one with a spread carrier has to be 0.7 eV lower to count, and one with a carrier trapped elsewhere 0.5 eV. Charges that weren't tried can be lower, as the film itself can trap further carriers. A bond is any contact within 0.45 Å of the covalent radii's sum that no third atom bridges at over 80°. Formation energies have the Fermi level at the method's own valence edge, and exchange atoms with fcc Pt and Si. They leave out what the glass itself gained, where undoing the defect shows a gain. If the Pt held all the change, its formal valence would be the charge plus 4. An atom's spin or share is that in its Voronoi cell.", "charges_tried": ["+1", "0", "−1", "−2"], "charges_left_out_as_too_large_for_the_cell": ["−3", "−4"], "site": "2 of 6", "place_angstrom": [4.51, 4.57, 8.3], "bonds_of_the_Si_that_was_there_in_r2scan": "O at 1.61, O at 1.63, N at 1.72, N at 1.73 Å", "the_host_cells_atoms_by_number_of_bonds_in_r2scan": {"N": {"3": 20}, "O": {"2": 50}, "Si": {"4": 40}}, "structure_before_relaxing_made_from_the_r2scan_host": {"lattice_angstrom": [[11.634, -0.256, 0.171], [-0.246, 10.845, -0.217], [0.17, -0.221, 11.274]], "positions_angstrom": {"N1": [8.32, 10.47, 7.7], "N2": [6.98, 2.44, 10.48], "N3": [9.08, 9.71, 2.35], "N4": [3.96, 1.21, 9.97], "N5": [8.33, 8.08, 0.65], "N6": [2.62, 1.89, 1.25], "N7": [1.81, 10.09, 5.14], "N8": [1.41, 1.36, 3.61], "N9": [5.89, -0.08, 9.21], "N10": [10.74, 10.32, 4.77], "N11": [5.42, 3.19, 5.36], "N12": [10.48, 3.26, 8.0], "N13": [1.07, 9.55, 2.85], "N14": [8.21, -0.28, 4.99], "N15": [11.22, 9.08, 0.45], "N16": [10.86, 7.43, 2.22], "N17": [5.6, 4.95, 9.58], "N18": [10.18, 1.37, 3.58], "N19": [5.34, 3.08, 8.09], "N20": [-0.11, 7.8, 4.72], "O21": [5.24, 10.31, 4.9], "O22": [11.15, 0.43, 7.83], "O23": [4.52, 2.61, 2.85], "O24": [7.87, 3.74, 8.15], "O25": [1.38, 0.36, 10.49], "O26": [5.9, 7.86, 4.61], "O27": [11.75, 2.07, 5.91], "O28": [9.12, 4.36, 5.88], "O29": [1.71, 5.86, 5.17], "O30": [5.25, 1.02, 0.85], "O31": [6.88, 5.55, 5.53], "O32": [10.81, 0.75, 0.96], "O33": [8.95, 2.41, 1.3], "O34": [11.31, 6.09, 7.1], "O35": [4.63, 5.37, 6.89], "O36": [10.32, 8.5, 7.99], "O37": [0.43, 4.8, 9.52], "O38": [9.09, 1.88, 6.39], "O39": [10.16, 10.27, 9.82], "O40": [7.41, 8.49, 9.22], "O41": [11.44, 5.17, 3.67], "O42": [3.54, 6.33, 0.11], "O43": [1.93, 2.99, 10.53], "O44": [6.6, 1.35, 3.65], "O45": [4.68, 5.6, 4.21], "O46": [3.8, 8.44, 5.98], "O47": [1.3, 2.67, 8.06], "O48": [5.39, 4.92, 1.01], "O49": [9.62, 3.59, 10.44], "O50": [6.78, 3.88, 3.09], "O51": [9.83, 5.87, 9.06], "O52": [6.67, 6.44, 2.63], "O53": [2.02, 3.88, 3.31], "O54": [6.73, 1.18, 6.71], "O55": [2.93, 9.96, 7.92], "O56": [6.09, 7.11, 11.06], "O57": [4.26, 7.54, 2.4], "O58": [2.06, 6.27, 2.49], "O59": [3.76, 0.11, 2.95], "O60": [8.78, 6.82, 6.79], "O61": [7.9, 4.72, 0.89], "O62": [6.95, 9.66, 11.48], "O63": [6.14, 9.01, 7.02], "O64": [4.24, 1.04, 7.07], "O65": [9.13, 6.36, 4.19], "O66": [6.45, 9.67, 2.68], "O67": [0.09, 3.08, 1.82], "O68": [2.95, 4.62, 8.71], "O69": [2.01, 8.18, 0.84], "O70": [1.51, 8.06, 6.86], "Si71": [2.51, 9.27, 6.49], "Si72": [5.29, 8.89, 5.67], "Si73": [1.54, 2.6, 2.43], "Si74": [11.56, 1.11, 4.63], "Si75": [6.72, -0.16, 4.16], "Si76": [0.34, 9.4, 4.43], "Si77": [10.49, 4.37, 9.31], "Si78": [3.0, 7.06, 1.46], "Si79": [7.26, 8.17, 10.78], "Si80": [9.61, -0.23, 3.99], "Si81": [10.37, 1.9, 1.97], "Si82": [0.77, 6.97, 5.93], "Si83": [0.61, 8.67, 1.5], "Si84": [8.27, 3.31, 0.14], "Si85": [5.83, 2.75, 3.75], "Si86": [5.39, 4.93, 5.53], "Si87": [6.72, 4.99, 1.93], "Si88": [8.46, 5.8, 5.57], "Si89": [2.5, 1.51, 10.84], "Si90": [2.34, -0.09, 3.72], "Si91": [1.65, 3.8, 9.18], "Si92": [5.25, 5.72, 11.05], "Si93": [8.2, 0.55, 6.51], "Si94": [1.43, 5.33, 3.64], "Si95": [11.58, -0.48, 11.16], "Si96": [4.25, 0.28, 8.54], "Si97": [6.59, 3.53, 9.15], "Si98": [11.54, 2.0, 7.51], "Si99": [5.68, 1.1, 10.53], "Si100": [7.59, 9.44, 1.58], "Si101": [9.94, 10.1, 8.23], "Si102": [10.06, 6.89, 7.78], "Si103": [6.86, 9.72, 8.29], "Si104": [9.06, 3.33, 7.1], "Si105": [5.33, 6.9, 3.45], "Si106": [5.42, 2.12, 6.72], "Si107": [4.08, 1.36, 1.93], "Si108": [10.67, 6.61, 3.7], "Si109": [9.84, 8.48, 1.32], "Pt110": [4.51, 4.57, 8.3]}}, "gap_in_hse06_ev": 5.33, "gap_in_r2scan_ev": 4.35, "levels": [{"charges": "+1/0", "above_valence_edge_in_hse06_ev": 0.22, "below_conduction_edge_in_hse06_ev": 5.11, "above_valence_edge_in_r2scan_ev": -0.21}, {"charges": "0/−1", "above_valence_edge_in_hse06_ev": 2.01, "below_conduction_edge_in_hse06_ev": 3.32, "above_valence_edge_in_r2scan_ev": 1.53}, {"charges": "−1/−2", "above_valence_edge_in_hse06_ev": 3.8, "below_conduction_edge_in_hse06_ev": 1.53, "above_valence_edge_in_r2scan_ev": 3.24}], "vertical_levels": [{"from_charge": "+1", "to_charge": "0", "above_valence_edge_in_hse06_ev": 1.13, "below_conduction_edge_in_hse06_ev": 4.2}, {"from_charge": "0", "to_charge": "+1", "above_valence_edge_in_hse06_ev": -0.4, "below_conduction_edge_in_hse06_ev": 5.73, "notes_on_hse06": ["Here it lies within the valence band."]}, {"from_charge": "0", "to_charge": "−1", "above_valence_edge_in_hse06_ev": 3.21, "below_conduction_edge_in_hse06_ev": 2.12}, {"from_charge": "−1", "to_charge": "0", "above_valence_edge_in_hse06_ev": 1.06, "below_conduction_edge_in_hse06_ev": 4.26}, {"from_charge": "−1", "to_charge": "−2", "above_valence_edge_in_hse06_ev": 4.81, "below_conduction_edge_in_hse06_ev": 0.51}, {"from_charge": "−2", "to_charge": "−1", "above_valence_edge_in_hse06_ev": 2.87, "below_conduction_edge_in_hse06_ev": 2.46}], "u_by_charge_in_hse06_ev": {"0": 1.79, "−1": 1.79}, "states_in_hse06": [{"charge": "+1", "unpaired_electrons": 1, "carriers": "on or beside the defect", "lowest_of_the_charges_tried_at_fermi_levels": "below 0.22 eV", "formation_energy_in_r2scan_ev": 8.9, "correction_included_in_hse06_ev": 0.49, "bonds_of_the_added_Pt": "N at 1.88, O at 1.89, N at 1.90, O at 1.91 Å", "atoms_with_most_spin": [{"atom": "N19", "spin": 0.53, "from_the_added_atom_angstrom": 1.9, "bonds": "Si at 1.72, Si at 1.74, Pt at 1.90 Å"}, {"atom": "Pt110", "spin": 0.21}, {"atom": "N17", "spin": 0.1, "from_the_added_atom_angstrom": 1.9, "bonds": "Si at 1.75, Si at 1.77, Pt at 1.88 Å"}], "other_minima": [{"uncorrected_energy_over_this_in_hse06_ev": 0.21, "unpaired_electrons": 3, "carriers": "some trapped elsewhere in the film"}], "unpaired_electrons_tried_in_either_method": [1, 3, 5], "starts": {"HSE06": 8, "r²SCAN": 19}, "largest_force_ev_per_angstrom": 0.012, "relaxed_positions_of_atoms_that_moved_over_0.15_angstrom": {"N2": [7.01, 2.29, 10.54], "N17": [5.59, 4.65, 9.78], "N19": [5.56, 3.16, 7.99], "O35": [4.24, 5.31, 6.6], "O37": [0.27, 4.72, 9.72], "O43": [2.2, 3.14, 10.45], "O56": [6.15, 7.0, 10.94], "O64": [4.25, 1.17, 7.15], "O68": [2.52, 5.01, 8.5], "Si97": [6.71, 3.38, 9.25], "Pt110": [4.35, 4.59, 8.36]}}, {"charge": "0", "unpaired_electrons": 0, "carriers": "on or beside the defect", "lowest_of_the_charges_tried_at_fermi_levels": "above 0.22 eV and below 2.01 eV", "formation_energy_in_r2scan_ev": 8.69, "bonds_of_the_added_Pt": "O at 1.91, N at 1.92, O at 1.93, N at 1.95 Å", "other_minima": [{"uncorrected_energy_over_this_in_hse06_ev": 0.01, "unpaired_electrons": 2}], "unpaired_electrons_tried_in_either_method": [0, 2, 4], "starts": {"HSE06": 2, "r²SCAN": 20}, "largest_force_ev_per_angstrom": 0.025, "relaxed_positions_of_atoms_that_moved_over_0.15_angstrom": {"N17": [5.75, 4.79, 9.74], "N19": [5.49, 3.09, 8.12], "O25": [1.35, 0.52, 10.5], "O35": [4.27, 5.42, 6.63], "O37": [0.3, 4.69, 9.69], "O43": [2.23, 3.16, 10.42], "O47": [1.24, 2.57, 8.18], "O68": [2.48, 4.92, 8.31], "Si97": [6.71, 3.43, 9.21], "Pt110": [4.37, 4.67, 8.41]}}, {"charge": "−1", "unpaired_electrons": 1, "carriers": "on or beside the defect", "lowest_of_the_charges_tried_at_fermi_levels": "above 2.01 eV and below 3.80 eV", "formation_energy_in_r2scan_ev": 10.23, "correction_included_in_hse06_ev": 0.21, "bonds_of_the_added_Pt": "O at 1.95, N at 1.96, O at 1.99, N at 1.99 Å", "atoms_with_most_spin": [{"atom": "Pt110", "spin": 0.59}, {"atom": "N17", "spin": 0.18, "from_the_added_atom_angstrom": 2.0, "bonds": "Si at 1.67, Si at 1.72, Pt at 1.96 Å"}, {"atom": "O35", "spin": 0.11, "from_the_added_atom_angstrom": 2.0, "bonds": "Si at 1.59, Pt at 1.95 Å"}], "unpaired_electrons_tried_in_either_method": [1, 3], "starts": {"HSE06": 2, "r²SCAN": 17}, "largest_force_ev_per_angstrom": 0.021, "relaxed_positions_of_atoms_that_moved_over_0.15_angstrom": {"N2": [7.04, 2.29, 10.49], "N11": [5.48, 3.07, 5.24], "N17": [5.55, 4.59, 9.83], "N19": [5.69, 3.1, 7.93], "O24": [8.05, 3.84, 8.36], "O25": [1.37, 0.51, 10.47], "O31": [6.77, 5.5, 5.62], "O35": [4.12, 5.12, 6.45], "O37": [0.26, 4.75, 9.75], "O43": [2.14, 3.17, 10.47], "O44": [6.64, 1.23, 3.54], "O45": [4.76, 5.46, 4.01], "O48": [5.35, 4.93, 1.19], "O54": [6.7, 1.01, 6.62], "O56": [6.14, 6.94, 10.99], "O62": [6.85, 9.53, 11.52], "O66": [6.5, 9.53, 2.73], "O68": [2.51, 5.23, 8.66], "Si86": [5.29, 4.8, 5.42], "Si91": [1.6, 4.03, 9.2], "Pt110": [4.33, 4.5, 8.29]}}, {"charge": "−2", "unpaired_electrons": 0, "carriers": "on or beside the defect", "lowest_of_the_charges_tried_at_fermi_levels": "above 3.80 eV", "formation_energy_in_r2scan_ev": 13.46, "correction_included_in_hse06_ev": 1.14, "bonds_of_the_added_Pt": "O at 2.00, N at 2.02, O at 2.04, N at 2.04 Å", "other_minima": [{"uncorrected_energy_over_this_in_hse06_ev": 0.43, "unpaired_electrons": 2}], "unpaired_electrons_tried_in_either_method": [0, 2], "starts": {"HSE06": 2, "r²SCAN": 14}, "largest_force_ev_per_angstrom": 0.022, "relaxed_positions_of_atoms_that_moved_over_0.15_angstrom": {"N2": [7.07, 2.26, 10.49], "N11": [5.53, 3.03, 5.22], "N17": [5.47, 4.47, 9.92], "N19": [5.78, 3.07, 7.89], "O23": [4.65, 2.59, 2.72], "O24": [8.06, 3.89, 8.45], "O26": [5.84, 7.72, 4.64], "O31": [6.72, 5.48, 5.64], "O35": [3.94, 4.93, 6.29], "O37": [0.3, 4.78, 9.7], "O38": [8.96, 1.91, 6.52], "O43": [2.12, 3.17, 10.44], "O44": [6.65, 1.2, 3.5], "O45": [4.8, 5.43, 3.95], "O47": [1.31, 2.83, 8.09], "O48": [5.33, 4.95, 1.26], "O50": [6.95, 3.78, 3.06], "O54": [6.66, 0.93, 6.58], "O56": [6.13, 6.89, 10.99], "O62": [6.81, 9.48, 11.54], "O66": [6.52, 9.49, 2.75], "O68": [2.58, 5.3, 8.69], "Si85": [5.96, 2.64, 3.65], "Si86": [5.23, 4.75, 5.4], "Si88": [8.31, 5.78, 5.64], "Si89": [2.55, 1.67, 10.77], "Si91": [1.68, 4.09, 9.15], "Si92": [5.2, 5.53, 11.13], "Pt110": [4.38, 4.5, 8.19]}}], "notes_on_the_results": {"warnings": ["HSE06 often shares a hole between two O in silica, as at five of our six sites of Al there, where spin resonance finds it on one."]}}